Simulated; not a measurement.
{"formula": "Au13Al5", "space_group": "C2/m", "property": "electric field gradients and quadrupole couplings", "method": {"name": "r²SCAN", "program": "dft", "known_error": "These runs use's own PAW data, which differ from the ground state's."}, "notes": ["The gradients are for atoms at rest. Vzz is the tensor's principal value of largest size. A coupling is the size of eQVzz/h, for the isotope's tabulated quadrupole moment Q (Stone, IAEA, INDC(NDS)-0833, 2021). A site's number counts its element's sites in the structure's order.", "Spin–orbit coupling is left out, which can move the gradients at and beside Au. In our tests it moved some heavy elements' by next to nothing, and Bi's in Bi₂Se₃ by over half."], "caution": "Some of these results are doubtful; see the notes after them.", "values": {"sites": {"Au1": {"Vzz_1e21_V_per_m2": 10.7, "asymmetry": 0.7, "Vzz_axis": "at 34° to its shortest bond (to Al)", "isotope": "197Au", "quadrupole_coupling_size_MHz": 142, "highest_NQR_line_MHz": 76.5}, "Au2": {"Vzz_1e21_V_per_m2": 8.55, "asymmetry": 0.7, "Vzz_axis": "at 47° to its shortest bond (to Al)", "isotope": "197Au", "quadrupole_coupling_size_MHz": 113, "highest_NQR_line_MHz": 60.9}, "Au3": {"Vzz_1e21_V_per_m2": -11.8, "asymmetry": 0.37, "Vzz_axis": "along c (towards a neighbouring Au)", "isotope": "197Au", "quadrupole_coupling_size_MHz": 156, "highest_NQR_line_MHz": 79.5}, "Au4": {"Vzz_1e21_V_per_m2": -6.63, "asymmetry": 0.42, "Vzz_axis": "towards a neighbouring Au", "isotope": "197Au", "quadrupole_coupling_size_MHz": 87.7, "highest_NQR_line_MHz": 45.1}, "Au5": {"Vzz_1e21_V_per_m2": 5.38, "asymmetry": 0.65, "Vzz_axis": "towards a neighbouring Al", "isotope": "197Au", "quadrupole_coupling_size_MHz": 71.2, "highest_NQR_line_MHz": 38.0}, "Au6": {"Vzz_1e21_V_per_m2": 5.6, "asymmetry": 0.2, "Vzz_axis": "at 63° to its shortest bond (to Al)", "isotope": "197Au", "quadrupole_coupling_size_MHz": 74.0, "highest_NQR_line_MHz": 37.3}, "Au7": {"Vzz_1e21_V_per_m2": 3.96, "asymmetry": 0.08, "Vzz_axis": "at 60° to its shortest bond (to Al)", "isotope": "197Au", "quadrupole_coupling_size_MHz": 52.4, "highest_NQR_line_MHz": 26.2}, "Al1": {"Vzz_1e21_V_per_m2": 2.92, "asymmetry": 0.11, "isotope": "27Al", "quadrupole_coupling_size_MHz": 10.4, "highest_NQR_line_MHz": 3.1}, "Al2": {"Vzz_1e21_V_per_m2": 1.72, "asymmetry": 0.01, "isotope": "27Al", "quadrupole_coupling_size_MHz": 6.09, "highest_NQR_line_MHz": 1.83}, "Al3": {"Vzz_1e21_V_per_m2": 0.62, "asymmetry": 0.89, "isotope": "27Al", "quadrupole_coupling_size_MHz": 2.21, "highest_NQR_line_MHz": 0.595}}}, "structure": {"cell": {"a": 26.324, "b": 4.238, "c": 5.654, "beta": 105.61}, "sites": [["Au", "2a", 0, 0, 0], ["Au", "4i", 0.1051, 0, 0.6408], ["Au", "4i", 0.2122, 0, 0.3234], ["Au", "4i", 0.2209, 0, 0.8257], ["Au", "4i", 0.3411, 0, 0.0172], ["Au", "4i", 0.4218, 0, 0.7094], ["Au", "4i", 0.4622, 0, 0.2493], ["Al", "2c", 0, 0, 0.5], ["Al", "4i", 0.1088, 0, 0.1103], ["Al", "4i", 0.3232, 0, 0.4657]], "relaxed_in": "r²SCAN", "starting_structure": "a calculated one from the Open Quantum Materials Database"}, "ground_state": {"method": "r²SCAN", "program": "dft", "energy_above_hull_meV_per_atom": 52, "magnetic_order": "none"}, "notes_on_the_results": {"notes": ["At Au1, a coarser mesh of k-points changes the gradient by 8%.", "At Au2, a coarser mesh of k-points changes the gradient by 6%.", "At Au5, a coarser mesh of k-points changes the gradient by 6%.", "At Au6, a coarser mesh of k-points changes the gradient by 8%.", "At Au7, a coarser mesh of k-points changes the gradient by 10%.", "By Löwdin's projections in the DFT code, Au1's d orbitals hold 9.68 electrons, and dxy + dx²−y² − (dxz + dyz)/2 − dz² is +0.01, with z along the axis of Vzz; Au2's d orbitals hold 9.67 electrons, and dxy + dx²−y² − (dxz + dyz)/2 − dz² is +0.02, with z along the axis of Vzz; Au3's d orbitals hold 9.66 electrons, and dxy + dx²−y² − (dxz + dyz)/2 − dz² is −0.02, with z along the axis of Vzz. These counts move charge from anions to cations, so they compare only between sites with like neighbours, and to about 0.03 electron. A positive imbalance makes Vzz more positive, but uneven p orbitals, which aren't counted, often outweigh it.", "The gradient at Au1, Au2, Au3, Au4, Au5, Au6 and Au7 is less sure than the known error says. Those of linear gold(I) were 11 to 38% too small, and those of square-planar gold(III) up to 1.9 mm/s off, most of all where the measured one is near zero.", "At Al1, Al2 and Al3, a coarser mesh of k-points may change the gradient by up to a quarter, or by 0.04 × 10²¹ V/m² where it is small.", "Where the asymmetry is near 1, Vzz's sign and axis say little."]}, "run_times": {"this_property": ["r²SCAN single point with electric field gradients (18 atoms, 648 k-points): 38 s on 16 vCPUs (Intel Xeon).", "r²SCAN single point with electric field gradients on a coarser k-mesh as a check (18 atoms, 288 k-points): 2.2 min on 4 vCPUs (Intel Xeon).", "r²SCAN single point (18 atoms, 288 k-points): 48 s on 16 vCPUs (Intel Xeon).", "Together these used 32 vCPU-minutes."]}}